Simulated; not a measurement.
{"formula": "TiTa4S10", "space_group": "R3m", "property": "a calculation that gave no result", "of": {"calculation": "magnetocrystalline anisotropy", "settings": {"functional": "r2SCAN", "self-consistent": false}}, "method": {"name": "magnetocrystalline anisotropy, for the crystal as relaxed in r²SCAN+rVV10", "program": "dft"}, "notes": ["The remaining notes are on the crystal's structure and ground state.", "The magnetic orders were compared without spin–orbit coupling, which is strong on Ta, and can change which is lowest."], "caution": "The crystal's structure or ground state is in some doubt; see the notes after the results.", "structure": {"cell": {"a": 3.328, "c": 91.934}, "sites": [["Ti", "3a", 0, 0, 0], ["Ta", "3a", 0, 0, 0.2001], ["Ta", "3a", 0, 0, 0.3997], ["Ta", "3a", 0, 0, 0.6004], ["Ta", "3a", 0, 0, 0.7999], ["S", "3a", 0, 0, 0.0495], ["S", "3a", 0, 0, 0.0833], ["S", "3a", 0, 0, 0.2501], ["S", "3a", 0, 0, 0.284], ["S", "3a", 0, 0, 0.4497], ["S", "3a", 0, 0, 0.4835], ["S", "3a", 0, 0, 0.6504], ["S", "3a", 0, 0, 0.683], ["S", "3a", 0, 0, 0.8499], ["S", "3a", 0, 0, 0.8838]], "relaxed_in": "r²SCAN+rVV10", "starting_structure": "a calculated one, made by putting other elements into a structure from the Materials Project or the Crystallography Open Database and relaxing it with the learned potential PET-OMat"}, "ground_state": {"method": "r²SCAN+rVV10", "program": "dft", "energy_above_hull_meV_per_atom": 36, "magnetic_order": "ferromagnetic", "kind_of_order_is_decided_in_this_method": false}, "notes_on_the_results": {"notes": ["The anisotropy is not settled, since the spins' response to spin–orbit coupling could not be solved.", "The remaining notes are on the crystal's structure and ground state.", "The crystal's relaxation moved far from the starting structure.", "The magnetic order is undecided, since the lowest states are too close to rank with confidence. DFT often gives a metal weak moments that the real one lacks, so this one's may not be real."]}, "run_times": {"this_calculation": ["r²SCAN single point with force-theorem magnetic anisotropy, stopped by an error (15 atoms, 121 k-points, spin-polarised): 66 s on 16 vCPUs (AMD EPYC)."]}}